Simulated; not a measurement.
{"series": "Responses to fields and strains: Fluorite oxides with 2 Al on cation sites and 1 W on cation sites, in a cell of 32 formula units, stress-free", "what_changes": "the host", "about": "These values are gathered from the members' own records, and the series may have further members that aren't given here. A pair of members is compared in the methods that have both. The methods disagree on it if two put it in opposite orders, each by more than any stated margin, and it's otherwise too close to tell if one is within that margin. Signs are counted likewise. A percentage is null where the mean size is within the margin. Agreement between methods doesn't show that they're right.", "quantities": [{"quantity": "the polar phase's mean static permittivity", "methods_and_checks": ["DFT, for one domain at 0 K, from structures that the learned potential PET-MAD proposed. Each functional has its own relaxations. Against measurements, the static permittivity of stress-free cells in r²SCAN+rVV10 had errors of −31 to +145% (8 values) in HfO2 and its alloys and −11 to +27% (6 values) in ZrO2 and its alloys."], "members": [{"member": "Hf0.5Zr0.5O2", "r²SCAN+rVV10": 24.5, "r²SCAN": 26.2, "PBEsol": 25.5, "LDA": 23.6, "HSE06": 25.7}, {"member": "HfO2", "r²SCAN+rVV10": 22.3, "r²SCAN": 24.5, "PBEsol": 23.6, "LDA": 22.0, "HSE06": 23.7}, {"member": "ZrO2", "r²SCAN+rVV10": 28.2, "r²SCAN": 29.6, "PBEsol": 29.2, "LDA": 25.7, "HSE06": 28.7}], "agreement": {"margin": 0.3, "all methods": {"on_each_member's_sign": {"agree": 3, "disagree": 0}, "on_each_pair's_order": {"agree": 3, "disagree": 0}}, "r²SCAN against r²SCAN+rVV10": {"on_each_member's_sign": {"agree": 3, "disagree": 0}, "on_each_pair's_order": {"agree": 3, "disagree": 0}, "mean_difference": 1.77, "mean_absolute_difference_as_percent_of_the_mean_size": 7.1, "mean_absolute_difference_in_changes_between_members_as_percent_of_their_mean_size": 13.6}, "PBEsol against r²SCAN+rVV10": {"on_each_member's_sign": {"agree": 3, "disagree": 0}, "on_each_pair's_order": {"agree": 3, "disagree": 0}, "mean_difference": 1.1, "mean_absolute_difference_as_percent_of_the_mean_size": 4.4, "mean_absolute_difference_in_changes_between_members_as_percent_of_their_mean_size": 5.1}, "LDA against r²SCAN+rVV10": {"on_each_member's_sign": {"agree": 3, "disagree": 0}, "on_each_pair's_order": {"agree": 3, "disagree": 0}, "mean_difference": -1.23, "mean_absolute_difference_as_percent_of_the_mean_size": 4.9, "mean_absolute_difference_in_changes_between_members_as_percent_of_their_mean_size": 37.3}, "HSE06 against r²SCAN+rVV10": {"on_each_member's_sign": {"agree": 3, "disagree": 0}, "on_each_pair's_order": {"agree": 3, "disagree": 0}, "mean_difference": 1.03, "mean_absolute_difference_as_percent_of_the_mean_size": 4.1, "mean_absolute_difference_in_changes_between_members_as_percent_of_their_mean_size": 15.3}}}, {"quantity": "the polar phase's e33, in C/m²", "methods_and_checks": ["DFT, for one domain at 0 K, from structures that the learned potential PET-MAD proposed. Each functional has its own relaxations. Signs are for an axis along the polarisation, as counted from the fluorite structure. This quantity wasn't checked against measurements in HfO2 or ZrO2."], "members": [{"member": "Hf0.5Zr0.5O2", "r²SCAN+rVV10": -1.95, "r²SCAN": -2.01, "PBEsol": -1.78, "LDA": -1.82, "HSE06": -2.04}, {"member": "HfO2", "r²SCAN+rVV10": -1.72, "r²SCAN": -2.15, "PBEsol": -1.63, "LDA": -1.66, "HSE06": -2.03}, {"member": "ZrO2", "r²SCAN+rVV10": -2.29, "r²SCAN": -2.14, "PBEsol": -2.27, "LDA": -2.07, "HSE06": -2.08}], "agreement": {"margin": 0.015, "all methods": {"on_each_member's_sign": {"agree": 3, "disagree": 0}, "on_each_pair's_order": {"agree": 1, "disagree": 1, "too_close_to_tell": 1}}, "r²SCAN against r²SCAN+rVV10": {"on_each_member's_sign": {"agree": 3, "disagree": 0}, "on_each_pair's_order": {"agree": 1, "disagree": 1, "too_close_to_tell": 1}, "mean_difference": -0.113, "mean_absolute_difference_as_percent_of_the_mean_size": 10.7, "mean_absolute_difference_in_changes_between_members_as_percent_of_their_mean_size": 101.8}, "PBEsol against r²SCAN+rVV10": {"on_each_member's_sign": {"agree": 3, "disagree": 0}, "on_each_pair's_order": {"agree": 3, "disagree": 0}, "mean_difference": 0.0933, "mean_absolute_difference_as_percent_of_the_mean_size": 4.7, "mean_absolute_difference_in_changes_between_members_as_percent_of_their_mean_size": 26.3}, "LDA against r²SCAN+rVV10": {"on_each_member's_sign": {"agree": 3, "disagree": 0}, "on_each_pair's_order": {"agree": 3, "disagree": 0}, "mean_difference": 0.137, "mean_absolute_difference_as_percent_of_the_mean_size": 6.9, "mean_absolute_difference_in_changes_between_members_as_percent_of_their_mean_size": 28.1}, "HSE06 against r²SCAN+rVV10": {"on_each_member's_sign": {"agree": 3, "disagree": 0}, "on_each_pair's_order": {"agree": 2, "disagree": 0, "too_close_to_tell": 1}, "mean_difference": -0.0633, "mean_absolute_difference_as_percent_of_the_mean_size": 10.2, "mean_absolute_difference_in_changes_between_members_as_percent_of_their_mean_size": 91.2}}}, {"quantity": "the polar phase's d33 with its plane clamped, in pm/V", "methods_and_checks": ["DFT, for one domain at 0 K, from structures that the learned potential PET-MAD proposed. Each functional has its own relaxations. Signs are for an axis along the polarisation, as counted from the fluorite structure. This quantity wasn't checked against measurements in HfO2 or ZrO2."], "members": [{"member": "Hf0.5Zr0.5O2", "note": "Its own record lists a doubt. The polar phase's softest strain has a modulus of 76 GPa in r²SCAN+rVV10, 52 GPa in r²SCAN, 72 GPa in PBEsol, 83 GPa in LDA and 44 GPa in HSE06, so the constants d that involve it are uncertain.", "r²SCAN+rVV10": -5.19, "r²SCAN": -5.5, "PBEsol": -4.88, "LDA": -4.75, "HSE06": -5.54}, {"member": "HfO2", "note": "Its own record lists a doubt. The polar phase's softest strain has a modulus of 82 GPa in r²SCAN+rVV10, 61 GPa in r²SCAN, 77 GPa in PBEsol, 87 GPa in LDA and 44 GPa in HSE06, so the constants d that involve it are uncertain.", "r²SCAN+rVV10": -4.33, "r²SCAN": -5.9, "PBEsol": -4.29, "LDA": -4.16, "HSE06": -5.45}, {"member": "ZrO2", "note": "Its own record lists a doubt. The polar phase's softest strain has a modulus of 56 GPa in r²SCAN+rVV10, 43 GPa in r²SCAN, 54 GPa in PBEsol, 77 GPa in LDA and 36 GPa in HSE06, so the constants d that involve it are uncertain.", "r²SCAN+rVV10": -6.32, "r²SCAN": -5.97, "PBEsol": -6.61, "LDA": -5.57, "HSE06": -5.74}], "agreement": {"margin": 0.05, "all methods": {"on_each_member's_sign": {"agree": 3, "disagree": 0}, "on_each_pair's_order": {"agree": 2, "disagree": 1}}, "r²SCAN against r²SCAN+rVV10": {"on_each_member's_sign": {"agree": 3, "disagree": 0}, "on_each_pair's_order": {"agree": 2, "disagree": 1}, "mean_difference": -0.51, "mean_absolute_difference_as_percent_of_the_mean_size": 14.1, "mean_absolute_difference_in_changes_between_members_as_percent_of_their_mean_size": 96.5}, "PBEsol against r²SCAN+rVV10": {"on_each_member's_sign": {"agree": 3, "disagree": 0}, "on_each_pair's_order": {"agree": 3, "disagree": 0}, "mean_difference": 0.02, "mean_absolute_difference_as_percent_of_the_mean_size": 4.0, "mean_absolute_difference_in_changes_between_members_as_percent_of_their_mean_size": 30.2}, "LDA against r²SCAN+rVV10": {"on_each_member's_sign": {"agree": 3, "disagree": 0}, "on_each_pair's_order": {"agree": 3, "disagree": 0}, "mean_difference": 0.453, "mean_absolute_difference_as_percent_of_the_mean_size": 8.6, "mean_absolute_difference_in_changes_between_members_as_percent_of_their_mean_size": 29.1}, "HSE06 against r²SCAN+rVV10": {"on_each_member's_sign": {"agree": 3, "disagree": 0}, "on_each_pair's_order": {"agree": 3, "disagree": 0}, "mean_difference": -0.297, "mean_absolute_difference_as_percent_of_the_mean_size": 12.9, "mean_absolute_difference_in_changes_between_members_as_percent_of_their_mean_size": 85.4}}}, {"quantity": "the tetragonal phase's mean static permittivity", "methods_and_checks": ["DFT, for one domain at 0 K, from structures that the learned potential PET-MAD proposed. Each functional has its own relaxations. Against measurements, the static permittivity of stress-free cells in r²SCAN+rVV10 had errors of −31 to +145% (8 values) in HfO2 and its alloys and −11 to +27% (6 values) in ZrO2 and its alloys."], "members": [{"member": "Hf0.5Zr0.5O2", "note": "In every method the tetragonal cell has distorted with the cell's own period, and only 48 to 62% of the Hf and Zr that could have eight bonds keep them. That can halve its permittivity. In r²SCAN+rVV10 the tetragonal cell would deform if it were wholly free, so its permittivity is only that of a held cell. The other methods weren't tested for that.", "PBEsol": 55.5, "LDA": 41.5}, {"member": "HfO2", "note": "In every method the tetragonal cell has distorted with the cell's own period, and only 24 to 34% of the Hf and Zr that could have eight bonds keep them. That can halve its permittivity.", "r²SCAN+rVV10": 27.8, "r²SCAN": 24.3, "PBEsol": 26.8, "LDA": 29.3, "HSE06": 22.2}, {"member": "ZrO2", "note": "In every method the tetragonal cell has distorted with the cell's own period, and only 48 to 79% of the Hf and Zr that could have eight bonds keep them. That can halve its permittivity.", "r²SCAN+rVV10": 39.8, "r²SCAN": 40.8, "PBEsol": 42.5, "LDA": 39.1, "HSE06": 29.9}]}, {"quantity": "the monoclinic phase's mean static permittivity", "methods_and_checks": ["DFT, for one domain at 0 K, from structures that the learned potential PET-MAD proposed. Each functional has its own relaxations. Against measurements, the static permittivity of stress-free cells in r²SCAN+rVV10 had errors of −31 to +145% (8 values) in HfO2 and its alloys and −11 to +27% (6 values) in ZrO2 and its alloys."], "members": [{"member": "Hf0.5Zr0.5O2", "r²SCAN+rVV10": 19.0, "r²SCAN": 19.3, "PBEsol": 19.9, "LDA": 18.9, "HSE06": 18.7}, {"member": "HfO2", "r²SCAN+rVV10": 17.9, "r²SCAN": 18.3, "PBEsol": 18.8, "LDA": 18.0, "HSE06": 17.7}, {"member": "ZrO2", "r²SCAN+rVV10": 20.0, "r²SCAN": 20.4, "PBEsol": 20.8, "LDA": 19.8, "HSE06": 19.7}], "agreement": {"margin": 0.2, "all methods": {"on_each_member's_sign": {"agree": 3, "disagree": 0}, "on_each_pair's_order": {"agree": 3, "disagree": 0}}, "r²SCAN against r²SCAN+rVV10": {"on_each_member's_sign": {"agree": 3, "disagree": 0}, "on_each_pair's_order": {"agree": 3, "disagree": 0}, "mean_difference": 0.367, "mean_absolute_difference_as_percent_of_the_mean_size": 1.9, "mean_absolute_difference_in_changes_between_members_as_percent_of_their_mean_size": 4.8}, "PBEsol against r²SCAN+rVV10": {"on_each_member's_sign": {"agree": 3, "disagree": 0}, "on_each_pair's_order": {"agree": 3, "disagree": 0}, "mean_difference": 0.867, "mean_absolute_difference_as_percent_of_the_mean_size": 4.6, "mean_absolute_difference_in_changes_between_members_as_percent_of_their_mean_size": 4.8}, "LDA against r²SCAN+rVV10": {"on_each_member's_sign": {"agree": 3, "disagree": 0}, "on_each_pair's_order": {"agree": 3, "disagree": 0}, "mean_difference": -0.0667, "mean_absolute_difference_as_percent_of_the_mean_size": 0.7, "mean_absolute_difference_in_changes_between_members_as_percent_of_their_mean_size": 14.3}, "HSE06 against r²SCAN+rVV10": {"on_each_member's_sign": {"agree": 3, "disagree": 0}, "on_each_pair's_order": {"agree": 3, "disagree": 0}, "mean_difference": -0.267, "mean_absolute_difference_as_percent_of_the_mean_size": 1.4, "mean_absolute_difference_in_changes_between_members_as_percent_of_their_mean_size": 4.8}}}]}